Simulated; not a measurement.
{"formula": "NbNi5Zn4", "space_group": "P4/mmm", "property": "Bader charges", "method": {"name": "r²SCAN, with Bader's analysis of the density", "program": "our DFT code", "known_error": "In our tests on over 100 crystals, our DFT code's and VASP's mean charges of an element differed by 0.01 e in the median, and by about 0.3 e at most, in perchlorates, where our DFT code's match a calculation with all the electrons."}, "notes": ["Sites are numbered by element in the order of the structure's list, and are given only where an element's atoms differ by 0.05 e or more.", "A Bader charge is not an oxidation state: in a salt it's usually smaller, and in an alloy it also counts how the atoms share the space.", "Our own script averages the atoms' charges, and gives any maximum of the density on a bond between two like atoms of a non-metal or metalloid to those atoms.", "Electrons between the atoms, as in an electride, count as an atom's unless the density has a maximum there."], "structure": {"cell": {"a": 2.723, "c": 16.267}, "sites": [["Nb", "1a", 0, 0, 0], ["Ni", "1d", 0.5, 0.5, 0.5], ["Ni", "2h", 0.5, 0.5, 0.1152], ["Ni", "2h", 0.5, 0.5, 0.3074], ["Zn", "2g", 0, 0, 0.2115], ["Zn", "2g", 0, 0, 0.4039]], "relaxed_in": "r²SCAN", "starting_structure": "a calculated one from the Alexandria database"}, "values": {"mean_charges_e": {"Nb": 0.84, "Ni": -0.34, "Zn": 0.22}, "charges_of_unlike_sites_e": {"Ni1": -0.23, "Ni2": -0.51, "Ni3": -0.23}, "mean_basin_volumes_Å3": {"Nb": 13.8, "Ni": 12.4, "Zn": 11.2}}, "ground_state": {"method": "r²SCAN", "program": "our DFT code", "energy_above_hull_meV_per_atom": 22, "magnetic_order": "none"}, "run_times": {"this_property": ["Our DFT code, r²SCAN single point with Bader charges (10 atoms, 676 k-points): 33 s on 4 vCPUs (AMD EPYC)."]}}